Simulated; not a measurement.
{"formula": "LiBO2", "space_group": "I-42d", "property": "point defect", "of": {"defect": "Be on B's site"}, "method": {"name": "r²SCAN supercell at one k-point, searched from several starting structures in PBEsol, corrected for its size, and set against HSE06's band edges", "program": "VASP 6.6.1, with our DFT code for the band edges and the permittivity, and pydefect 0.10.1 for the correction", "known_error": "Twenty-four acceptors' levels were 0.26 eV from measured ones on average, and mostly too deep, and localised holes were up to 0.8 eV too deep; formation energies were 0.5 eV off for Schottky and Frenkel pairs, nearly all in halides, and a like calculation of neutral oxygen vacancies was 0.8 eV off."}, "notes": ["Charges from +3 to −1 were calculated, in a supercell of 128 atoms whose images lie 10.6 Å apart. There, at one mean-value k-point, away from Γ, VASP relaxed 17 defect structures with PBEsol, and then, with r²SCAN, the best at each charge that the defect held. A relaxation stops, often at its first step in the second functional, once it is predicted to gain under 4 meV more in the first or 8 meV in the second, and that gain is counted. One that runs out of steps may have up to 50 meV left. The size correction (after Kumagai and Oba) uses a static permittivity of 6.5 to 9.9 by axis.", "The remaining notes are on the crystal's structure and ground state.", "The measured crystal that matches it was made under high pressure, and may be only metastable at normal pressure.", "The gap in r²SCAN is typically 20 to 30% too narrow, by our tests."], "caution": "Some of these results are doubtful; see the notes after them.", "structure": {"cell": {"a": 4.177, "c": 6.535}, "sites": [["Li", "4a", 0, 0, 0], ["B", "4b", 0, 0, 0.5], ["O", "8d", 0.3412, 0.25, 0.125]], "relaxed_in": "r²SCAN", "starting_structure": "a measured one from the Crystallography Open Database"}, "values": {"host_band_gap_eV": 9.21, "stable_charges": [1, 0, -1], "transition_levels": [{"charges": "+1/0", "above_valence_band_eV": null, "below_conduction_band_eV": null}, {"charges": "0/-1", "above_valence_band_eV": 1.97, "below_conduction_band_eV": 7.24, "kind": "hole localised at the defect"}], "formation_energy_with_fermi_level_at_valence_band_top_eV": {"+1": 1.19, "0": 1.59, "-1": 3.56}, "formation_energy_with_fermi_level_in_mid_gap_eV": -1.05, "growth_for_these_energies": {"favours_the_defect": "most", "chemical_potentials_from_elements_at_0_K_eV": {"Be": -4.9, "B": -5.25}, "in_equilibrium_with": ["O₂ gas at 1000 K and 1 bar", "solid Li₃BO₃ from the Materials Project", "solid Li₆Be₃(BO₃)₄"]}, "unpaired_electrons": {"+1": 0, "0": 1, "-1": 0}, "capture_of_a_carrier": {"charge_before": 0, "captures": "electron", "zero_phonon_line_eV": 7.24, "relaxation_energy_eV": 1.55, "mean_phonon_energy_meV": 108, "huang_rhys_factor": 14.4, "classical_barrier_to_nonradiative_capture_eV": 5.2, "emission_peak_if_radiative_eV": 5.69, "emission_width_at_300_K_eV": 0.98}}, "ground_state": {"method": "r²SCAN", "program": "our DFT code", "energy_above_hull_meV_per_atom": 0, "magnetic_order": "none"}, "notes_on_the_results": {"notes": ["Aligned by the mean electrostatic potential, HSE06's valence-band top lies 0.90 eV below r²SCAN's, and its conduction-band bottom 0.20 eV above r²SCAN's, whose gap is 8.11 eV with the supercell's settings. Unless it is said below, a deep level stays put while those edges move, so its depth changes by that edge's shift.", "The level (+1/0) isn't settled, since if the localised hole comes out too deep, it comes out too near the valence band. The crossing (+1/−1) doesn't depend on that, and lies 1.19 eV above the valence-band top. At the level (0/−1) the hole is localised on a single O (one with 1 B, 1 Be and 2 Li neighbours). Its energy is taken from the orbital that it empties, in the distorted cell with that orbital filled, since r²SCAN would spread it out, and moves with the valence-band top from r²SCAN to HSE06.", "At a charge of −1, it has 4 O at 1.61 Å, where B had 4 O at 1.48 Å. At a charge of +1, it has 4 O at 1.50 to 1.79 Å, where B had 4 O at 1.48 Å, and lies 0.3 Å off the site, and one O atom has moved 0.8 Å off its site, and two O have formed a bond of 1.52 Å. At a charge of 0 the defect has the localised hole. 73% of its orbital is on one O, with 12% on another O nearby. The first O's bond to B, of 1.42 Å, lengthens by 0.07 Å, its bond to Be, of 1.61 Å, lengthens by 0.14 Å, and its 2 bonds to Li, of 1.89 Å, lengthen by between 0.09 and 0.22 Å.", "At a charge of 0 the defect can capture an electron from the conduction-band bottom, which frees 7.24 eV. The atoms then move, by 1.4 amu^½ Å in mass-weighted distance, and give 1.55 eV to phonons, so the emission peaks at 5.69 eV. Of that relaxation, 0.44 eV is the correction for the cell's size, mostly for the ions' polarisation beyond it. The motion and its forces are only those within the cell. By the forces that set off that motion, the phonons' mean energy is 108 meV, and so the Huang–Rhys factor is 14. That makes the band 0.96 eV wide at half its height in the cold, and 0.98 eV at 300 K. The two states' parabolas cross 5.2 eV up, which is the classical barrier to capture without light. Any error in HSE06's gap passes into these energies. Stiff modes rule the phonons' mean energy, so the Huang–Rhys factor is a lower bound. In our tests in GaN, this method's emission peaks were 0.15 to 0.9 eV too low.", "By this method a hole also traps itself in the perfect crystal, by 0.89 eV, so no more than the rest of its depth binds it to the defect.", "These numbers aren't settled, and are only for information. Counted from the valence-band top, the runs put the level (+1/0) at 0.40 eV.", "O₂ is taken as no richer than at 1000 K and 1 bar, and all else is at 0 K. With the Fermi level less than 5.65 eV below the conduction-band bottom its energy is below zero, so it would form until it had pushed the Fermi level back.", "The charge 0 may not be stable, since its hole moves with a band edge that may lie far beyond HSE06's. This Be has no valence electron left to give once the defect's charge is −1, so at +1 the further holes are on the host's atoms. Only the nearest neighbours are listed, so longer bonds may be left out. HSE06 often makes so wide a gap too narrow, by a few tenths of an eV or, in the widest, by over 2 eV, so levels may lie further from one edge or both than is given, and one just inside the true gap may be missed. The edges' error also passes into the formation energies of charged states, and of those with a shallow or localised carrier."]}, "run_times": {"this_property": ["Our DFT code, r²SCAN single point (8 atoms, 144 k-points): 5 s on 4 vCPUs (AMD EPYC).", "Our DFT code, HSE06 single point with band energies (8 atoms, 5×5×5 k-mesh, bands at 3 k-points): 12 s on 16 vCPUs (AMD EPYC).", "Our DFT code, r²SCAN single point with band energies (8 atoms, 7×7×7 k-mesh, bands at 4 k-points): 5 s on 4 vCPUs (AMD EPYC).", "Our DFT code, r²SCAN DFPT Γ-point phonons, permittivity and Born charges with their ground state (8 atoms, 144 k-points, further k-points of its own for the field's response): 16 s on 4 vCPUs (AMD EPYC).", "pydefect, finite-size charge corrections, 25 runs: 2 to 4 s each on 4 vCPUs (AMD EPYC), summing to 67 s.", "Its runs, timed or not, include those on the perfect crystal, and any on an element, but not those behind its hull of competing phases."]}}